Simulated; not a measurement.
{"formula": "Cs2Cr4O13", "space_group": "P2_1/c", "property": "spin–orbit splittings at the band edges", "method": {"name": "r²SCAN with spin–orbit coupling", "program": "dft", "known_error": "In our tests on 11 semiconductors with no atom heavier than tellurium, r²SCAN's split-off energies were typically 5% under the measured ones (in Carrier and Wei, arXiv:cond-mat/0403409), while its gaps are usually too narrow, and its spin splittings have had only one test against measurement (Sakano et al., arXiv:1205.3005)."}, "notes": ["The bands, and so the gap, were made self-consistent with spin–orbit coupling, with no atom moved.", "The crystal has an inversion, which with time reversal keeps every level twofold, so no band's spins are split.", "Coordinates of k are in the reciprocal axes of the conventional cell.", "The remaining notes are on the crystal's structure and ground state.", "The gap in r²SCAN is typically 20 to 30% too narrow, by our tests."], "structure": {"cell": {"a": 8.034, "b": 20.709, "c": 9.932, "beta": 123.82}, "sites": [["Cs", "4e", 0.0961, 0.2378, 0.502], ["Cs", "4e", 0.4106, 0.5994, 0.586], ["Cr", "4e", 0.055, 0.0765, 0.803], ["Cr", "4e", 0.2212, 0.053, 0.3584], ["Cr", "4e", 0.3861, 0.7241, 0.9501], ["Cr", "4e", 0.4382, 0.6048, 0.1863], ["O", "4e", 0.0464, 0.6152, 0.6211], ["O", "4e", 0.0556, 0.0975, 0.2207], ["O", "4e", 0.1288, 0.1253, 0.7218], ["O", "4e", 0.1329, 0.522, 0.8523], ["O", "4e", 0.2051, 0.7257, 0.3887], ["O", "4e", 0.2402, 0.0343, 0.9385], ["O", "4e", 0.2785, 0.5714, 0.2076], ["O", "4e", 0.3033, 0.0859, 0.5275], ["O", "4e", 0.3228, 0.6519, 0.0164], ["O", "4e", 0.4083, 0.2471, 0.9001], ["O", "4e", 0.4113, 0.7065, 0.8059], ["O", "4e", 0.42, 0.1484, 0.1616], ["O", "4e", 0.4207, 0.0456, 0.3329]], "relaxed_in": "r²SCAN", "starting_structure": "a measured one from the Crystallography Open Database"}, "values": {"r²SCAN_gap_without_the_coupling_eV": 2.05, "r²SCAN_gap_with_the_coupling_eV": 2.05, "valence_top_at": "near k = (0.37, 0, −0.58)", "conduction_bottom_at": "near k = (0.17, 0, −0.58)", "valence_spin_splitting_meV": 0, "valence_spin_splitting_coefficient_α_eV_Å": 0, "conduction_spin_splitting_meV": 0, "conduction_spin_splitting_coefficient_α_eV_Å": 0}, "ground_state": {"method": "r²SCAN", "program": "dft", "energy_above_hull_meV_per_atom": 18, "magnetic_order": "none"}, "notes_on_the_results": {"notes": ["Without the coupling, neither edge is a threefold level that lies clear of the other bands, so no split-off energy is given."]}, "run_times": {"this_property": ["r²SCAN+SOC single point with band energies (76 atoms, 8 k-points, with a search for the band edges over many further k-points): 3.4 min on 16 vCPUs (Intel Xeon)."]}}